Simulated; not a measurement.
{"formula": "WN2", "space_group": "Fd-3m", "property": "elastic stiffness", "method": {"name": "r²SCAN, from the stresses under strains of about 1% with the atoms relaxed, at 0 K", "program": "dft", "known_error": "In our tests of r²SCAN on semiconductors and insulators without moments, the bulk modulus was typically 6% from the measured one (167 crystals), and the shear modulus 4%, mostly too high (57)."}, "notes": ["The constants are the independent ones, in Voigt's notation.", "The first three moduli are a polycrystal's, as Hill's means of Reuss's and Voigt's bounds, and they give the sound speeds and the Debye temperature. The hydrostatic bulk modulus is a single crystal's, in the limit of zero pressure. The minimum conductivity is Cahill's estimate of what vibrations alone would carry in the same solid fully disordered, at high temperature, and isn't the crystal's.", "An elastically stable crystal can still have unstable vibrations.", "The values leave out spin–orbit coupling."], "caution": "The crystal's structure or ground state is in some doubt; see the notes after the results.", "values": {"bulk_modulus_GPa": 131, "shear_modulus_GPa": 28.2, "young_modulus_GPa": 78.9, "poisson_ratio": 0.4, "elastically_stable": true, "elastic_constants_GPa": {"C11": 160, "C12": 117, "C44": 33.7}, "density_g_per_cm3": 4.58, "hydrostatic_bulk_modulus_GPa": 131, "bulk_modulus_bounds_GPa": [131, 131], "shear_modulus_bounds_GPa": [27.5, 28.8], "universal_anisotropy_index": 0.25, "bulk_over_shear_modulus": 4.66, "young_moduli_along_x_y_z_GPa": [61.3, 61.3, 61.3], "linear_compressibilities_along_x_y_z_per_TPa": [2.54, 2.54, 2.54], "longitudinal_sound_speed_km_per_s": 6.07, "transverse_sound_speed_km_per_s": 2.48, "mean_sound_speed_km_per_s": 2.81, "debye_temperature_K": 284, "minimum_lattice_thermal_conductivity_W_per_m_K": 0.71}, "measured": ["Measured on WN2 (hexagonal): density 7.7 g/cm³.", "Measured on WN2 (hexagonal): density 7700 kg/m³.", "Measured on WN2 (phase not stated): density 7.7 g/cm³ (298 K)."], "structure": {"origin_choice": 2, "cell": {"a": 8.504}, "sites": [["W", "8a", 0.125, 0.125, 0.125], ["N", "16c", 0, 0, 0]], "relaxed_in": "r²SCAN", "starting_structure": "a calculated one from the Materials Project"}, "ground_state": {"method": "r²SCAN", "program": "dft", "energy_above_hull_meV_per_atom": 166, "magnetic_order": "none"}, "notes_on_the_results": {"notes": ["The remaining notes are on the crystal's structure and ground state.", "The crystal's relaxation moved far from the starting structure.", "The crystal's relaxation began in space group I-42d with 6 atoms in the primitive cell, and ended within 0.03 Å of the higher symmetry of space group Fd-3m.", "Another structure of this formula, one from the Materials Project in space group P6_3/mmc, lies 59 meV per atom below the crystal.", "At its size, the gap in r²SCAN is typically 20 to 40% too narrow, by our tests, and can be under half the real one."]}, "run_times": {"this_property": ["r²SCAN relaxation in a fixed cell for the elastic constants, 4 runs (6 atoms, 7×7×7 k-mesh): from 6 s (1 step) to 13 s (3 steps) on 16 vCPUs (AMD EPYC), summing to 39 s."]}}